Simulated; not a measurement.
{"material": "amorphous In₆₄Si₂₀Zn₁₆ oxide", "family": "amorphous oxide semiconductors", "design": {"base": "In", "second": "Si", "second_percent": 20, "third": "Zn", "third_percent": 16, "fourth": null, "fourth_percent": 0}, "nominal_atomic_percent": {"In": 25.4, "O": 60.32, "Si": 7.94, "Zn": 6.35}, "method": "One cell of this glass, which learned potentials quenched from the melt and DFT then relaxed. One cell's values scatter about the glass's. Springs kept the hot anions from pairing. So fast a quench leaves more disorder than a real glass has, and the composition may really crystallise or unmix. VASP then calculated the cells in r²SCAN+rVV10 at one k-point, without spin. A cell counts as relaxed if no force is over 0.15 eV/Å. A learned potential proposes how the ions follow a strain or a field, and directions in which it slides are pinned. That can leave one cell's modulus a fifth too high. The moduli are Voigt's averages, an upper bound. Neighbours are counted within 1.32 times the cation's usual distance to its three nearest anions, and their means are over the cations. The mean bond length averages each kind of bond's median. The formation energy is from the elements' crystals and molecules, whose runs had their own cutoff and k-meshes, with no correction. The electrons' responses are plain r²SCAN's. ε∞ is from our DFT code, by perturbation theory on a 3×3×3 mesh, with the cells as VASP had relaxed them. The ions' part of κ is VASP's, with Born charges from a finite field at one k-point. The spectrum is VASP's, of independent electrons on a 3×3×3 mesh, with the empty bands raised by HSE06's shift. Tauc's line is fitted where α is 30,000 to 200,000 per cm, and no gap is given where it ends well below the cells' lowest transitions. The index is at 633 nm, from our DFT code's ε∞, with that spectrum's dispersion.", "check_against_measurements": {"summary": "Against measurements on dense films and bulk glasses of oxides and oxynitrides, this method's mean error, and its root-mean-square error in a change, were: density 1% low and 5% (45 cases); Young's modulus 18% low and 21% (29 cases); index 1% high and 3% (34 cases); dielectric constant κ 3% low and 37% (76 cases); Tauc gap 13% low and 23% (31 cases, and 1 with no value). Over amorphous materials of all sorts, they were 1% high and 2% for 50 bond lengths, and 1% high and 13% for 53 coordination numbers. No formation energy or thermal conductivity was compared. Those cases had ε∞ from VASP's finite field at one k-point, so the index and κ with our DFT code's ε∞ haven't been compared with measurements.", "properties": {"density": {"bar": "met", "least_change_taken_as_resolved": "12%"}, "Young's modulus": {"bar": "missed, with an error in a change of 21% (23% among films), against a bar of 11% and 64% for predicting no change", "least_change_taken_as_resolved": "26%"}, "refractive index": {"bar": "missed, with an error in a change of 4.1% among films, against a bar of 3.5% and 19% for predicting no change", "least_change_taken_as_resolved": "7%"}, "dielectric constant κ": {"bar": "missed, with an error in a change of 37% (45% among films), against a bar of 15% and 90% for predicting no change", "least_change_taken_as_resolved": "57%"}, "mean bond length": {"bar": "missed, with an error in a change of 2.7% among films, against a bar of 2% and 22% for predicting no change", "least_change_taken_as_resolved": "4%"}, "mean coordination number": {"bar": "missed, with an error in a change of 13% (15% among films), against a bar of 10% and 69% for predicting no change", "least_change_taken_as_resolved": "17%"}}}, "atoms_in_the_cell": {"In": 26, "O": 62, "Si": 8, "Zn": 7}, "density_g_per_cm3": 6.19, "youngs_modulus_gpa": 123.22, "mean_coordination": 5.341, "mean_bond_length_angstrom": 2.06, "formation_energy_ev_per_atom": -2.044, "static_dielectric_constant": 15.617, "refractive_index": 2.058, "bulk_modulus_gpa": 116.479, "shear_modulus_gpa": 46.544, "electronic_dielectric_constant": 4.057, "hse06_gap_between_levels_at_gamma_ev": 2.637, "failures": [], "structure_from_the_learned_potential": {"cubic_cell_side_angstrom": 10.792, "positions_angstrom": {"In": [[8.022, 7.284, 10.627], [4.196, 0.98, 0.339], [6.438, 6.594, 2.382], [9.345, 4.528, 1.251], [9.304, 2.215, 3.531], [5.824, 3.288, 1.959], [6.181, 8.809, 5.533], [8.446, 1.808, 7.12], [3.062, 2.896, 4.519], [4.641, 4.944, 10.165], [5.946, 6.209, 7.66], [4.112, 8.962, 3.13], [10.65, 9.259, 8.327], [0.918, 8.161, 5.224], [2.714, 6.24, 1.814], [2.089, 3.154, 0.912], [7.643, 9.638, 8.161], [7.56, 4.453, 5.003], [5.494, 2.576, 7.408], [2.629, 2.197, 8.14], [10.162, 7.722, 2.309], [1.311, 0.074, 2.81], [2.835, 5.331, 7.2], [10.569, 4.072, 6.888], [10.596, 1.804, 9.758], [0.726, 5.824, 9.984]], "O": [[6.327, 1.493, 0.735], [3.652, 8.039, 1.185], [9.888, 0.65, 5.193], [5.015, 7.073, 5.888], [7.663, 3.443, 3.066], [9.438, 5.741, 10.226], [5.188, 10.052, 1.472], [0.6, 6.504, 3.874], [4.226, 3.064, 0.45], [8.888, 8.535, 9.29], [2.14, 4.337, 2.931], [2.159, 7.146, 6.489], [6.231, 8.384, 3.423], [0.744, 9.258, 1.606], [7.926, 0.21, 3.539], [1.237, 7.868, 9.319], [0.701, 1.904, 7.079], [5.696, 9.33, 9.581], [8.781, 1.098, 10.629], [9.263, 0.12, 7.908], [6.559, 4.397, 6.862], [2.316, 9.444, 4.132], [8.488, 6.367, 5.036], [10.085, 7.96, 6.636], [1.167, 4.255, 5.285], [5.869, 10.157, 7.307], [3.823, 4.746, 5.437], [3.451, 9.666, 7.62], [4.839, 10.253, 4.691], [3.573, 9.8, 10.275], [9.19, 5.597, 7.433], [6.755, 1.828, 5.951], [10.021, 9.113, 3.99], [6.662, 5.681, 9.535], [7.755, 3.561, 0.167], [2.683, 1.284, 1.832], [4.071, 6.497, 8.594], [6.107, 7.785, 0.608], [7.426, 7.603, 7.119], [9.164, 3.152, 5.543], [4.044, 3.811, 8.3], [5.18, 5.248, 1.431], [1.523, 1.309, 4.626], [7.001, 2.027, 8.888], [8.026, 9.671, 5.754], [1.04, 10.131, 6.458], [0.653, 6.413, 1.264], [9.479, 3.086, 8.453], [8.646, 8.962, 1.316], [0.122, 3.532, 0.293], [10.365, 1.051, 2.232], [8.431, 6.341, 1.863], [1.918, 1.887, 9.962], [1.254, 4.588, 8.276], [3.621, 1.788, 6.317], [5.897, 5.388, 4.031], [3.709, 6.822, 3.616], [4.481, 1.005, 8.878], [4.839, 2.388, 3.568], [0.305, 10.497, 9.974], [10.299, 4.143, 3.149], [2.618, 5.156, 0.029]], "Si": [[0.609, 0.801, 5.897], [4.868, 8.876, 0.282], [4.568, 6.004, 4.73], [4.692, 10.198, 8.53], [0.788, 4.878, 3.817], [8.847, 6.896, 6.519], [8.946, 10.187, 4.568], [7.463, 2.016, 10.473]], "Zn": [[2.773, 7.965, 8.127], [9.818, 10.435, 0.801], [8.295, 4.597, 9.055], [3.244, 10.512, 5.825], [7.089, 9.771, 2.135], [1.707, 9.26, 10.729], [5.936, 1.058, 4.432]]}}, "structure_relaxed_by_dft": {"cubic_cell_side_angstrom": 10.772, "positions_angstrom": {"In": [[8.01, 7.268, 10.603], [4.18, 0.978, 0.338], [6.425, 6.586, 2.384], [9.313, 4.506, 1.249], [9.294, 2.214, 3.521], [5.82, 3.294, 1.944], [6.151, 8.806, 5.531], [8.443, 1.801, 7.091], [3.066, 2.883, 4.5], [4.633, 4.937, 10.148], [5.944, 6.197, 7.652], [4.099, 8.958, 3.122], [10.633, 9.239, 8.311], [0.925, 8.151, 5.216], [2.735, 6.217, 1.795], [2.082, 3.148, 0.912], [7.621, 9.64, 8.166], [7.542, 4.438, 4.997], [5.484, 2.553, 7.39], [2.617, 2.228, 8.136], [10.145, 7.698, 2.304], [1.3, 0.067, 2.808], [2.844, 5.327, 7.192], [10.552, 4.069, 6.876], [10.577, 1.79, 9.73], [0.718, 5.801, 9.965]], "O": [[6.31, 1.457, 0.739], [3.625, 8.031, 1.167], [9.867, 0.654, 5.185], [5.001, 7.057, 5.886], [7.66, 3.449, 3.042], [9.415, 5.722, 10.205], [5.164, 10.028, 1.466], [0.595, 6.497, 3.872], [4.232, 3.061, 0.445], [8.878, 8.527, 9.278], [2.145, 4.331, 2.924], [2.146, 7.127, 6.49], [6.215, 8.376, 3.421], [0.74, 9.232, 1.602], [7.901, 0.224, 3.533], [1.223, 7.84, 9.311], [0.7, 1.907, 7.074], [5.708, 9.329, 9.568], [8.768, 1.085, 10.615], [9.258, 0.121, 7.892], [6.549, 4.383, 6.86], [2.306, 9.428, 4.12], [8.465, 6.358, 5.026], [10.071, 7.955, 6.621], [1.169, 4.247, 5.279], [5.844, 10.149, 7.295], [3.81, 4.73, 5.421], [3.439, 9.648, 7.593], [4.828, 10.251, 4.673], [3.577, 9.768, 10.213], [9.185, 5.595, 7.426], [6.753, 1.834, 5.925], [10.006, 9.104, 3.98], [6.652, 5.664, 9.533], [7.71, 3.539, 0.175], [2.683, 1.275, 1.842], [4.074, 6.505, 8.595], [6.086, 7.752, 0.597], [7.414, 7.598, 7.12], [9.156, 3.153, 5.522], [4.052, 3.82, 8.286], [5.119, 5.261, 1.45], [1.518, 1.312, 4.613], [6.988, 1.994, 8.864], [8.001, 9.661, 5.748], [1.042, 10.113, 6.446], [0.66, 6.391, 1.264], [9.458, 3.083, 8.436], [8.621, 8.94, 1.316], [0.11, 3.509, 0.292], [10.341, 1.037, 2.227], [8.415, 6.322, 1.867], [1.926, 1.869, 9.958], [1.269, 4.552, 8.263], [3.61, 1.796, 6.311], [5.89, 5.375, 4.028], [3.697, 6.819, 3.611], [4.46, 1.017, 8.867], [4.846, 2.392, 3.554], [0.317, 10.477, 9.951], [10.29, 4.127, 3.133], [2.605, 5.13, 0.012]], "Si": [[0.607, 0.804, 5.888], [4.862, 8.85, 0.271], [4.556, 5.991, 4.722], [4.666, 10.185, 8.524], [0.793, 4.87, 3.808], [8.83, 6.893, 6.51], [8.924, 10.172, 4.561], [7.439, 1.988, 10.454]], "Zn": [[2.768, 7.957, 8.132], [9.804, 10.4, 0.788], [8.267, 4.573, 9.038], [3.238, 10.511, 5.811], [7.072, 9.775, 2.125], [1.712, 9.227, 10.714], [5.955, 1.054, 4.398]]}}, "run_times": ["r²SCAN response to a field in our DFT code, 4 runs (101 to 103 atoms): 25 to 34 s each on one H100."]}